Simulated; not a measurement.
{"property": "adsorption energy", "adsorbate": "Ti(OiPr)4", "adsorbate_name": "tetraisopropoxotitanium", "adsorbate_formula": "C12H28O4Ti", "surface": "bare NiSi(010), in the setting Pnma, whose b is the shortest axis", "series": ["Adsorption of compounds of Ti on bare NiSi(010), in the setting Pnma, whose b is the shortest axis, changing the ligands"], "definition": "The energy of the slab with one adsorbate, less those of the relaxed clean slab and the free adsorbate, so that a negative one means binding. It has no zero-point, thermal or spin–orbit term.", "method": "Plane-wave PAW DFT, with a dipole correction and Gaussian smearing of 0.2 eV, extrapolated to none. r²SCAN+rVV10 relaxed the slabs at a cutoff of 570 eV with a shifted 2×2 mesh. rev-vdW-DF2 and vdW-DF2 each relaxed the lowest structure and its references again, with no search of its own (so a looser form may be lower in it) and with the slab scaled to its own lattice, at 510 eV (570 for vdW-DF2). The free adsorbate is in a box, at Γ with 0.01 eV of smearing, relaxed from a conformer that the learned potential OrbMol chose. The DFT code's cutoffs are the middle of a smooth edge, and its single points have its search for lower electronic states. The slab's runs have no spin, and that with the adsorbate was tested for a magnetic state.", "slab": "The slab was cut from the bulk crystal, with 5 atomic layers. The lowest 2 are held at the bulk's places. Its pattern was then repeated in a wider cell. Its cell has 80 Ni and 80 Si, and one adsorbate on one side, which is 0.44 per nm².", "search": "The learned potential PET-MAD with D3 and another learned potential proposed poses from 240 starts and 48 further moves. DFT took a few steps in 10 trials, and went on to relax 3. The search was for the whole molecule, and didn't look for its reactions, whose products may lie much lower. Starts were put in contact, so a barrier may lie between the gas and a structure here.", "known_errors": "This sort of face wasn't checked against measurements. On others r²SCAN+rVV10 mostly bound small adsorbates too strongly, with mean errors of 23% for atoms, radicals and CO on bare metals, 31% for other molecules there and 41% on bare conducting compounds. Against the RPA on its own structures, on Cu, Ru, Mo and TiN, r²SCAN+rVV10 bound molecules more strongly by 0.42 eV on average (44%, in 38 cases), and atoms and radicals by 0.45 eV (12%, in 17). rev-vdW-DF2 did so by 21% and 13%. In 70 random cases, two searches that were at least as thorough as this one differed by over 0.05 eV in five (by up to 1.2 eV, or about 50%), and in a sixth only one of them found a minimum with the molecule whole. So a lower structure is missed in a few per cent or more. In 25 cases, 1.3 to 2 times the area moved the energy by 0.02 eV on average (1%), and 0.19 at most. On ten metallic faces two more held layers moved CO's and O's energies by 0.06 eV on average (2%), and by 0.13 at most.", "notes": ["This five-layer slab takes a (1×2) distortion of up to 0.5 Å, which is calculated and not a measured one, and an adsorbate can change it.", "The energies here count from a higher, metastable form."], "doubts": ["Some of these results are doubtful; see the notes after them."], "adsorption_energy_eV": {"r²SCAN+rVV10": -3.59, "rev-vdW-DF2": -2.97, "vdW-DF2": -1.69}, "agreement": "The 3 functionals agree on the sign. They span 1.90 eV, or 53% of r²SCAN+rVV10's value.", "in_r²SCAN+rVV10": {"geometry": {"about": "A bond here is a distance within 0.4 Å of the sum of two covalent radii, or 0.3 Å with H.", "binding": "Its Ti is bonded to 1 Si of the surface; 2 of its O are each bonded to 1 Si of the surface; 1 of its O is bonded to 1 Ni of the surface.", "bonds_to_the_surface": {"adsorbate Ti (which had bonds to 4 O) to surface Si": {"ang": [2.63], "bond_index_ICOBI": [0.62]}, "adsorbate O (which had bonds to 1 C and 1 Ti) to surface Si": {"ang": [1.75, 1.76], "bond_index_ICOBI": [0.59, 0.61]}, "adsorbate O (which had bonds to 1 C and 1 Ti) to surface Ni": {"ang": [2.02], "bond_index_ICOBI": [0.19]}}, "height_of_its_lowest_O_over_the_outermost_Ni_and_Si_ang": 1.67, "its_most_changed_bonds_free_and_adsorbed_ang": {"Ti–O": [[1.814, 2.189], [1.796, 2.075], [1.801, 1.891], [1.806, 1.763]], "C–O": [[1.41, 1.471], [1.413, 1.471], [1.412, 1.443], [1.413, 1.427]], "C–C": [[1.519, 1.506], [1.521, 1.51], [1.518, 1.509], [1.52, 1.516]]}, "largest_move_in_the_slab_but_for_H_ang": {"Ni": 0.22}, "shortest_distance_to_its_periodic_images_ang": 7.12}, "parts_of_the_energy_eV": {"straining_the_slab": 0.31, "straining_the_adsorbate": 3.19, "joining_the_two_in_those_shapes": -7.09}, "rVV10's_term_within_the_whole_eV": -1.25, "bader_charges_e": {"net_on_the_adsorbate's_atoms": -0.72, "at_its_closest_bonds_before_and_after": {"adsorbate Ti (which had bonds to 4 O)": [2.27, 2.02], "surface Si": [0.27, -0.03], "adsorbate O (which had bonds to 1 C and 1 Ti)": [-1.18, -1.39], "surface Ni": [-0.53, -0.28]}}, "dipole_of_the_free_adsorbate_debye": 1.78, "work_function_clean_and_covered_eV": [4.8, 3.56], "d_band_centre_of_the_clean_site_from_the_fermi_level_eV": {"Ni": -1.97}, "other_relaxed_structures": [{"binding": "Its Ti is bonded to 1 Ni of the surface; 3 of its O are each bonded to 1 Si of the surface.", "closest_bonds": ["adsorbate Ti (which had bonds to 4 O) to surface Ni, 2.40 Å", "adsorbate O (which had bonds to 1 C and 1 Ti) to surface Si, 1.72 Å"], "energy_from_the_same_zero_eV": -3.5}], "structure": {"about": "In Å, from the slab's nearest atom, with z along the outward normal.", "cell_ang": [[15.057, 0.0, 0.0], [-1.294, 15.001, 0.0], [0.0, 0.0, 31.0]], "adsorbate": ["Ti 0.92 2.08 1.89", "C -0.62 -1.03 3.39", "C -1.41 -0.16 2.44", "C -2.33 0.81 3.13", "O -0.49 0.59 1.57", "H 0.04 -1.70 2.83", "H -0.02 -0.41 4.06", "H -1.30 -1.64 3.98", "H -1.99 -0.80 1.76", "H -1.78 1.42 3.85", "H -2.81 1.48 2.40", "H -3.11 0.27 3.66", "C 3.04 0.97 4.36", "C 3.21 0.27 3.03", "C 3.07 -1.23 3.21", "O 2.24 0.74 2.06", "H 3.24 2.04 4.28", "H 2.04 0.82 4.75", "H 3.75 0.56 5.07", "H 4.19 0.50 2.60", "H 3.01 -1.74 2.25", "H 3.95 -1.62 3.74", "H 2.18 -1.47 3.79", "C -0.27 3.04 5.70", "C -0.12 3.75 4.36", "C -1.39 4.42 3.88", "O 0.35 2.82 3.38", "H -0.54 3.77 6.47", "H -1.05 2.29 5.65", "H 0.67 2.56 5.99", "H 0.67 4.51 4.46", "H -2.20 3.70 3.78", "H -1.23 4.89 2.91", "H -1.69 5.19 4.59", "C 2.49 5.66 2.77", "C 3.01 4.25 2.78", "C 4.52 4.17 2.93", "O 2.54 3.52 1.59", "H 2.66 6.14 3.74", "H 1.42 5.69 2.54", "H 3.00 6.26 2.01", "H 2.55 3.71 3.61", "H 4.80 4.59 3.89", "H 4.88 3.14 2.86", "H 5.02 4.76 2.15"], "nearest_atoms_of_the_slab": ["Si 0.00 0.00 0.00", "Si 3.34 3.65 0.04", "Ni 2.28 0.20 0.12", "Ni 5.59 3.96 -0.08", "Si 3.12 7.46 -0.17", "Si -0.25 3.63 0.10", "Si -3.77 -0.04 -0.16", "Ni -3.62 2.16 -0.11", "Si 3.37 -3.33 -0.14", "Si 4.42 -0.76 -0.18", "Ni 4.51 1.56 -0.22", "Ni -0.24 5.89 -0.05", "Ni 0.99 -2.15 -0.21", "Ni 1.55 4.08 -1.49", "Ni -2.49 4.52 -0.14", "Ni 0.29 1.84 -1.42", "Ni -1.87 0.39 -1.46", "Ni -1.24 -3.51 -0.08", "Si 2.57 1.86 -1.46", "Ni 3.69 5.56 -1.39", "Si -0.90 -1.79 -1.48", "Ni -3.17 -1.90 -1.45", "Ni 0.93 8.24 -0.22", "Ni 7.87 5.32 -0.18", "Si 6.80 0.46 -0.11", "Si -3.44 -3.80 -0.04", "Ni 5.66 -2.97 -0.17", "Si 1.41 6.33 -1.50"]}}, "as_the_other_functionals_relaxed_it": {"rev-vdW-DF2": {"lattice_longer_by_percent": 0.9, "bond_from_its_Ti_to_Si_ang": 2.64}, "vdW-DF2": {"lattice_longer_by_percent": 4.0, "bond_from_its_Ti_to_Si_ang": 2.62, "clean_slab's_largest_move_from_r²SCAN+rVV10's_scaled_one_ang": 0.5}}, "orbital_levels_from_the_vacuum_eV": {"about": "An empty level within 1.2 eV of the vacuum is left out.", "r²SCAN+rVV10": {"free_adsorbate": {"highest_filled": -6.15, "lowest_empty": -1.46}}}, "notes_on_the_results": {"doubts": ["It counts as whole, but has 1 Ti–O bond stretched by over 18%, and so has gone part of the way to a reaction."]}, "runs_below": "They are those on the slab with its adsorbate, and any that ran out of memory. The references' had like inputs, and are left out with their warnings. The first steps were stopped after six on purpose, which the DFT code can call a failure.", "run_times": ["relaxations with a learned potential, and not DFT (205 atoms): 87 s on one shared H100.", "search for poses with the learned potential PET-MAD-S 1.6.0 and D3 (205 atoms): 4,144 s on 16 vCPUs (AMD EPYC).", "r²SCAN+rVV10 first steps from several poses in the DFT code, 3 runs (205 atoms): 1,275 to 5,408 s each on 16 vCPUs (AMD EPYC, Intel Xeon).", "r²SCAN+rVV10 relaxation, 3 runs (205 atoms): 1,338 to 2,624 s each on 16 vCPUs (AMD EPYC, Intel Xeon).", "r²SCAN+rVV10 single point (205 atoms): 3,112 s on 32 vCPUs (Intel Xeon).", "r²SCAN+rVV10 single point (205 atoms): 566 s on 16 vCPUs (AMD EPYC).", "rev-vdW-DF2 relaxation (205 atoms): 1,030 s on 16 vCPUs (Intel Xeon).", "rev-vdW-DF2 single point (205 atoms): 150 s on 16 vCPUs (AMD EPYC).", "vdW-DF2 relaxation (205 atoms): 5,212 s on 16 vCPUs (Intel Xeon).", "vdW-DF2 single point (205 atoms): 334 s on 16 vCPUs (Intel Xeon)."]}